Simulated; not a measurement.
{"formula": "MnSi", "space_group": "P2_13", "property": "dilute substitutional solute", "of": {"solute": "B", "on_the_site_of": "Si"}, "method": {"name": "r²SCAN supercell, relaxed in a fixed cell and corrected for its strain", "program": "dft", "known_error": "In pure non-magnetic metals, plain r²SCAN missed 22 measured heats of solution by 0.13 eV on average and up to 0.5, 32 changes of volume by 0.6 Å³ and up to 3.8, with transition metals' the worst, and 18 bindings with a vacancy by 0.07 eV and up to 0.2, and all three heats at saturation were 0.3 to 0.7 eV too high; no compound was checked; no magnet was checked in this functional."}, "notes": ["One atom of B took the place of one of Si in a ferromagnetic supercell of 72 atoms that repeats every 10.2 Å, and the atoms were relaxed in the fixed cell.", "The remaining notes are on the crystal's structure and ground state.", "r²SCAN can give a metal moments that are too large, or that the real one lacks, and can choose the wrong order."], "values": {"replaces": "Si", "heat_of_solution_from_its_element_eV": 1.26, "chemical_potential_of_the_replaced_atom_for_that_heat_from_its_element_eV": -0.14, "heat_of_solution_at_saturation_eV": 1.68, "change_of_volume_Å3_per_solute_atom": -4.4, "solute_moment_μB": -0.2}, "structure": {"cell": {"a": 4.557}, "sites": [["Mn", "4a", 0.1109, 0.1109, 0.1109], ["Si", "4a", 0.4047, 0.4047, 0.4047]], "relaxed_in": "r²SCAN", "starting_structure": "a measured one from the Crystallography Open Database"}, "ground_state": {"method": "r²SCAN", "program": "dft", "energy_above_hull_meV_per_atom": 0, "magnetic_order": "ferromagnetic"}, "notes_on_the_results": {"notes": ["Its heat of solution on Si is 1.26 eV, counted from α-rhombohedral B (space group R-3m). That is for the growth of the host that favours the solute most, with a chemical potential, counted from the element at 0 K, of −0.14 eV for Si, in equilibrium with solid Mn₅Si₃ from the Materials Project. At saturation the heat on Si is 1.68 eV, with chemical potentials, counted from the elements at 0 K, of −0.34 eV for B and −0.06 eV for Si, in equilibrium with solid MnB from the Materials Project. The higher the heat at saturation, the less dissolves there. The other elements' sites weren't calculated, and may be cheaper.", "Relaxing moves the nearest atoms: 7 Mn by 0.09 Å inwards on average. The B stays on the site, and as nearest neighbours has 7 Mn at 2.19 to 2.49 Å. By the cell's stress and the host's bulk modulus, each atom of B would shrink the crystal by 4.4 Å³, or 37% of a mean atom's volume. The B has a moment of 0.23 μB, against the host's. It changes the crystal's net moment by +0.83 μB.", "No site between the atoms was calculated, and B usually prefers one in a metal. The cell was relaxed again after the B had been pushed 0.3 Å off its place, so that no symmetry could hold it. That gained no more than 0.02 eV. A lower form may still have been missed. Zero-point motion and the entropy of vibrations are left out."]}, "run_times": {"this_property": ["Choice of a supercell: 3 s on 16 vCPUs (AMD EPYC).", "r²SCAN single point, 3 runs (8 atoms, 1,458 k-points, spin-polarised): 27 to 28 s each on 4 vCPUs (AMD EPYC), summing to 83 s.", "r²SCAN single point (72 atoms, 162 k-points, spin-polarised): 13 min on 16 vCPUs (AMD EPYC).", "r²SCAN relaxation in a fixed cell, 3 runs (72 atoms, 3×3×3 k-mesh, spin-polarised): from 3.5 min (5 steps) to 4.6 min (6 steps) on 16 vCPUs (AMD EPYC), summing to 12 min.", "Together these used 6.8 vCPU-hours.", "Its runs, timed or not, include those on the perfect crystal, but not any shared ones behind its elements' energies and its competing phases."]}}